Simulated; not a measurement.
{"formula": "C9H6OS", "space_group": "Pc", "property": "band gap", "method": {"name": "HSE06, without phonons or spin–orbit coupling, but for the values that name the coupling", "program": "dft", "known_error": ""}, "values": {"band_gap_eV": 3.53, "gap_type": "direct", "valence_top_at": "Γ", "conduction_bottom_at": "Γ", "least_direct_gap_eV": 3.53, "band_gap_with_spin_orbit_eV": 3.53}, "structure": {"cell": {"a": 3.736, "b": 8.411, "c": 11.207, "beta": 94.91}, "sites": [["C", "2a", 0, 0.0178, 0], ["C", "2a", 0.1516, 0.0261, 0.1221], ["C", "2a", 0.2244, 0.301, 0.5269], ["C", "2a", 0.2637, 0.4576, 0.4891], ["C", "2a", 0.3121, 0.0954, 0.6858], ["C", "2a", 0.3527, 0.2544, 0.6436], ["C", "2a", 0.4318, 0.4317, 0.0662], ["C", "2a", 0.5218, 0.3695, 0.7203], ["C", "2a", 0.5596, 0.4757, 0.1823], ["H", "2a", 0.1298, 0.1421, 0.1633], ["H", "2a", 0.1628, 0.4923, 0.3993], ["H", "2a", 0.4199, 0.0729, 0.7774], ["H", "2a", 0.4682, 0.3115, 0.0348], ["H", "2a", 0.6234, 0.3322, 0.8095], ["H", "2a", 0.6904, 0.3881, 0.2423], ["O", "2a", 0.8565, 0.1286, 0.9431], ["S", "2a", 0.0204, 0.1678, 0.4238]], "relaxed_in": "r²SCAN+rVV10", "starting_structure": "a measured one from the Crystallography Open Database"}, "ground_state": {"method": "r²SCAN+rVV10", "program": "dft", "energy_above_hull_meV_per_atom": 196, "band_gap_eV": 2.88, "magnetic_order": "none"}, "notes_on_the_results": {"notes": ["Spin–orbit coupling doesn't change the gap in r²SCAN on this structure, and so is taken not to change HSE06's.", "The remaining notes are on the crystal's structure and ground state.", "Its volume ends 6% smaller than in the measured structure from which it began. The calculation leaves out thermal and zero-point expansion."]}, "run_times": {"this_property": ["HSE06 single point with band energies (34 atoms, 24 k-points, bands at 5 k-points): 19 s on 16 vCPUs (AMD EPYC).", "r²SCAN single point (34 atoms, 24 k-points): 14 s on 4 vCPUs (AMD EPYC).", "r²SCAN single point (34 atoms, 120 k-points): 11 s on 16 vCPUs (AMD EPYC).", "r²SCAN single point with band energies (34 atoms, 24 k-points, bands at 88 k-points): 17 s on 16 vCPUs (AMD EPYC).", "r²SCAN single point with band energies (34 atoms, 24 k-points, bands at 5 k-points): 12 s on 4 vCPUs (AMD EPYC).", "r²SCAN+SOC single point with band energies (34 atoms, 24 k-points, with a search for the band edges over many further k-points): 52 s on 16 vCPUs (AMD EPYC).", "Together these used 28 vCPU-minutes.", "Of these, the runs added for a study of the band edges with spin–orbit coupling (methods run: r²SCAN, r²SCAN+SOC) used 23 vCPU-minutes.", "A calculation may also rest on runs that weren't added for it."]}}